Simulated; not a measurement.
{"formula": "Li4Ge3SiO10", "space_group": "P1", "property": "elastic stiffness", "method": {"name": "r²SCAN, from the stresses under strains of about 1% with the atoms relaxed, at 0 K", "program": "dft", "known_error": "In our tests of r²SCAN on semiconductors and insulators without moments, the bulk modulus was typically 6% from the measured one (167 crystals), and the shear modulus 4%, mostly too high (57)."}, "notes": ["The constants are the independent ones, in Voigt's notation, with x along a and y in the plane of a and b.", "The first three moduli are a polycrystal's, as Hill's means of Reuss's and Voigt's bounds, and they give the sound speeds and the Debye temperature. The hydrostatic bulk modulus is a single crystal's, in the limit of zero pressure. The minimum conductivity is Cahill's estimate of what vibrations alone would carry in the same solid fully disordered, at high temperature, and isn't the crystal's.", "An elastically stable crystal can still have unstable vibrations.", "The remaining notes are on the crystal's structure and ground state.", "The gap in r²SCAN is typically 20 to 30% too narrow, by our tests."], "structure": {"cell": {"a": 4.926, "b": 6.007, "c": 7.911, "alpha": 89.57, "beta": 72.11, "gamma": 89.92}, "sites": [["Li", "1a", 0, 0, 0], ["Li", "1a", 0.1092, 0.7079, 0.7738], ["Li", "1a", 0.4979, 0.703, 0.005], ["Li", "1a", 0.6097, 0.0005, 0.7787], ["Ge", "1a", 0.4052, 0.1905, 0.1867], ["Ge", "1a", 0.687, 0.5052, 0.6057], ["Ge", "1a", 0.9085, 0.5094, 0.1785], ["Si", "1a", 0.1875, 0.1961, 0.6072], ["O", "1a", 0.015, 0.0199, 0.7496], ["O", "1a", 0.0257, 0.4429, 0.6316], ["O", "1a", 0.2304, 0.1101, 0.4058], ["O", "1a", 0.2738, 0.4606, 0.1562], ["O", "1a", 0.3721, 0.0074, 0.032], ["O", "1a", 0.5027, 0.245, 0.6341], ["O", "1a", 0.5086, 0.6931, 0.7585], ["O", "1a", 0.7285, 0.6058, 0.3916], ["O", "1a", 0.7736, 0.2384, 0.1572], ["O", "1a", 0.8772, 0.6923, 0.0213]], "relaxed_in": "r²SCAN", "starting_structure": "a calculated one from the Alexandria database"}, "values": {"bulk_modulus_GPa": 61.5, "shear_modulus_GPa": 34.6, "young_modulus_GPa": 87.3, "poisson_ratio": 0.26, "elastically_stable": true, "elastic_constants_GPa": {"C11": 117, "C12": 24.6, "C13": 39.1, "C22": 76.5, "C23": 58.7, "C33": 151, "C44": 34.7, "C55": 30.0, "C66": 41.6, "C14": 0.1, "C15": -1.4, "C16": -0.5, "C24": 0.8, "C25": -0.6, "C26": -0.4, "C34": 0.0, "C35": -1.3, "C36": 0.0, "C45": 0.7, "C46": 0.3, "C56": -0.1}, "density_g_per_cm3": 3.23, "hydrostatic_bulk_modulus_GPa": 57.5, "bulk_modulus_bounds_GPa": [57.5, 65.5], "shear_modulus_bounds_GPa": [33.1, 36.1], "universal_anisotropy_index": 0.59, "bulk_over_shear_modulus": 1.78, "young_moduli_along_x_y_z_GPa": [105, 52.8, 102], "linear_compressibilities_along_x_y_z_per_TPa": [6.02, 10.3, 1.05], "longitudinal_sound_speed_km_per_s": 5.77, "transverse_sound_speed_km_per_s": 3.27, "mean_sound_speed_km_per_s": 3.64, "debye_temperature_K": 468, "minimum_lattice_thermal_conductivity_W_per_m_K": 1.3}, "measured": ["Measured on Li2(Si0.25Ge0.75)2O5 (alloy, orthorhombic, Aem2): density 3.27 g/cm³ (single crystal, X-ray density).", "Measured on Li2(Si0.25Ge0.75)2O5 (alloy, orthorhombic, Aem2): density 3.3 g/cm³ (single crystal, directly measured density)."], "ground_state": {"method": "r²SCAN", "program": "dft", "energy_above_hull_meV_per_atom": 17, "magnetic_order": "none"}, "run_times": {"this_property": ["r²SCAN relaxation in a fixed cell for the elastic constants, 13 runs (18 atoms, 90 k-points): from 13 s to 49 s (both of those: 5 steps) on 16 vCPUs, summing to 5.3 min."]}}